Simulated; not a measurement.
{"formula": "CdSb", "space_group": "Pbca", "property": "the electronic and static permittivities, Born charges and optical vibrations at Γ", "method": {"name": "the dielectric response, starting from the crystal as relaxed in HSEsol", "program": "our DFT code", "as_run": ["Our DFT code calculated the response to a field and the vibrations at Γ by perturbation theory in HSEsol, for the relaxed crystal. The force constants come from a coarser k-mesh than usual, and are corrected by the change that r²SCAN shows between the two."], "in_general": "Perturbation theory gives the electronic permittivity and, except in most magnets, the Born charges. Where it can't take the ground state's functional, another stands in. Harmonic vibrations give the ions' part. Against measurements, r²SCAN's electronic permittivity was typically 5% off (HSE06's 2%), at worst 31% high or 66% low, and the top frequency 3%. Across 120 crystals, r²SCAN's static permittivity was typically 4% off below 20, and 21% above. Our DFT code gives the electrons' response and force constants. A repeat uses VASP. Our own scripts take slopes where runs give only forces or Berry phases, impose symmetry and sum rules, find the modes, and apply Gonze and Lee's formulas."}, "notes": ["Our DFT code calculated the response to a field and the vibrations at Γ by perturbation theory in HSEsol, for the relaxed crystal. The force constants come from a coarser k-mesh than usual, and are corrected by the change that r²SCAN shows between the two."], "caution": "Some of these results are doubtful; see the notes after them.", "values": {"electronic_permittivity": null, "static_permittivity": null, "refractive_index": null, "birefringence": null, "lowest_optical_vibration_at_Γ_in_cm⁻¹": null, "highest_vibration_at_Γ_without_the_longitudinal_shift_in_cm⁻¹": null, "highest_vibration_at_Γ_with_the_longitudinal_shift_in_cm⁻¹": null}, "structure": {"cell": {"a": 6.415, "b": 8.233, "c": 8.551}, "sites": [["Cd", "8c", 0.0445, 0.1191, 0.1334], ["Sb", "8c", 0.1388, 0.5743, 0.8966]], "relaxed_in": "HSEsol", "starting_structure": "a measured one from the Crystallography Open Database"}, "notes_on_the_results": {"notes": ["This tool's values are printed only as calculated, and are too unsure to count as results. The response to a field didn't converge with the k-points of our usual mesh, and no finer one was run.", "Electronic permittivity ε∞, with the ions held: 17.36 along a, 16.08 along b and 14.85 along c, with a mean of 16.09. Well below the gap and above the vibrations, the mean gives a refractive index of 4.012, and the birefringence is 0.314.", "Born charges in e, as means over directions: Cd +2.24 (principal values +1.68, +2.46 and +2.56), Sb −2.24 (principal values −2.94, −2.68 and −1.09).", "Static permittivity, with the ions free and the cell held: 24.7 along a, 24.2 along b and 21.5 along c, with a mean of 23.5. Of the 7.40 that the ions add to the mean, 1.71 comes from the vibration at 31 cm⁻¹ (kinetic energy 78% Cd and 22% Sb), 1.08 from that at 56 cm⁻¹ (52% Sb and 48% Cd) and 0.80 from that at 48 cm⁻¹ (64% Sb and 36% Cd). The polar vibrations' mean frequency, weighted by what each adds and taken over inverse squares, is 52 cm⁻¹.", "Optical vibrations at Γ, without the longitudinal shift, run from 30 to 181 cm⁻¹, and number 45. The lowest one's kinetic energy is 58% Cd and 42% Sb, and the highest one's 89% Sb and 11% Cd. With the field that a long polar wave brings, the polar vibrations reach 178 cm⁻¹ at most, so the highest frequency is still the 181 of one that isn't polar."], "on_the_method": {"caveats": ["This tool's values are printed only as calculated, and are too unsure to count as results."]}}, "run_times": {"this_calculation": ["Our DFT code, HSEsol DFPT Γ-point phonons with their ground state (16 atoms, 12 k-points): 13 min on 32 vCPUs (Intel Xeon).", "Our DFT code, r²SCAN DFPT Γ-point phonons with their ground state, 2 runs (16 atoms): 78 s (12 k-points) and 20 min (96 k-points) on 16 vCPUs (AMD EPYC).", "Our DFT code, HSEsol single point (16 atoms, 24 k-points): 4.4 min on 16 vCPUs (AMD EPYC).", "Our DFT code, HSEsol DFPT permittivity and Born charges with their ground state (16 atoms, 24 k-points): 18 min on 32 vCPUs (AMD EPYC).", "Our DFT code, r²SCAN DFPT permittivity and Born charges with their ground state (16 atoms, 24 k-points): 1.7 min on 16 vCPUs (AMD EPYC).", "Our DFT code, r²SCAN DFPT permittivity and Born charges with their ground state (16 atoms, 96 k-points, 1,680-point k-mesh for the field's response in a reduced basis): 14 min on 32 vCPUs (AMD EPYC).", "Together these used 31 vCPU-hours."]}}